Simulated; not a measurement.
{"formula": "Ag8Zn2Al", "space_group": "C2/m", "property": "Bader charges", "method": {"name": "r²SCAN, with Bader's analysis of the density", "program": "our DFT code", "known_error": "In our tests on over 100 crystals, our DFT code's and VASP's mean charges of an element differed by 0.01 e in the median, and by about 0.3 e at most, in perchlorates, where our DFT code's match a calculation with all the electrons."}, "notes": ["A Bader charge is not an oxidation state: in a salt it's usually smaller, and in an alloy it also counts how the atoms share the space.", "Our own script averages the atoms' charges, and gives any maximum of the density on a bond between two like atoms of a non-metal or metalloid to those atoms.", "Electrons between the atoms, as in an electride, count as an atom's unless the density has a maximum there."], "values": {"mean_charges_e": {"Ag": -0.21, "Zn": 0.3, "Al": 1.05}, "mean_basin_volumes_Å3": {"Ag": 17.8, "Zn": 13.6, "Al": 11.7}}, "structure": {"cell": {"a": 14.278, "b": 4.147, "c": 6.393, "beta": 107.05}, "sites": [["Ag", "4i", 0.0962, 0, 0.4532], ["Ag", "4i", 0.1796, 0, 0.9206], ["Ag", "4i", 0.3579, 0, 0.8031], ["Ag", "4i", 0.4543, 0, 0.2681], ["Zn", "4i", 0.2772, 0, 0.359], ["Al", "2a", 0, 0, 0]], "relaxed_in": "r²SCAN", "starting_structure": "a calculated one from the Alexandria database"}, "ground_state": {"method": "r²SCAN", "program": "our DFT code", "energy_above_hull_meV_per_atom": 24, "magnetic_order": "none"}, "run_times": {"this_property": ["Our DFT code, r²SCAN single point with Bader charges (11 atoms, 540 k-points): 20 s on 16 vCPUs (AMD EPYC)."]}}